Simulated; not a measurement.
{"formula": "Mn5Si3", "space_group": "P6_3/mcm", "property": "formation and cohesive energy", "units": {"formation energy": "eV per atom", "cohesive energy": "eV per atom"}, "notes": ["The measured volume is a single paper's, mostly at room temperature, and other papers' can differ from it by 1 or 2%.", "These energies are for 0 K, without zero-point motion, and without spin–orbit coupling unless their method names it.", "The starting structure is a measured one from the Crystallography Open Database, with 16 atoms in the primitive cell.", "Each ground state has the lowest of a few collinear magnetic orders, which needn't be the real crystal's.", "A method without structure_from relaxed the crystal itself. Its time sums all of its runs on this crystal, with any search of magnetic orders. A method with structure_from starts from that ground state, whose runs its time leaves out, and so does one with relaxed_again_from, which then relaxes the crystal by its own method. Runs on elements and free atoms, which many crystals share, are mostly left out too. Machines differ, so like runs' times can differ severalfold. K-points are counted before symmetry."], "calculated": {"learned potentials": [{"method": "MACE-MPA-0 (a learned potential that was trained on PBE), at its own relaxed structure and not DFT's", "program": "UPET 0.3.1; MACE 0.3.16; ASE 3.30", "values": {"formation energy": -0.369}, "vCPU_hours": 0.28, "longest_run": "The learned potentials MACE-MPA-0, PET-MAD, PET-OMat and PET-OMATPES, relaxation in each (22 atoms): 43 s on 4 vCPUs (Intel Xeon)", "time_is_shared_with": ["PET-OMATPES", "PET-OMat"]}, {"method": "PET-OMat (a learned potential that was trained on PBE), at its own relaxed structure and not DFT's", "program": "UPET 0.3.1; MACE 0.3.16; ASE 3.30", "values": {"formation energy": -0.35}, "vCPU_hours": 0.28, "longest_run": "The learned potentials MACE-MPA-0, PET-MAD, PET-OMat and PET-OMATPES, relaxation in each (22 atoms): 43 s on 4 vCPUs (Intel Xeon)", "time_is_shared_with": ["PET-OMATPES", "MACE-MPA-0"]}, {"method": "PET-OMATPES (a learned potential that was trained on r²SCAN), at its own relaxed structure and not DFT's", "program": "UPET 0.3.1; MACE 0.3.16; ASE 3.30", "notes": ["In our tests against r²SCAN, PET-OMATPES's formation energies were typically 0.05 eV too low for each Mn (with a scatter of 0.07)."], "values": {"formation energy": -0.461}, "vCPU_hours": 0.28, "longest_run": "The learned potentials MACE-MPA-0, PET-MAD, PET-OMat and PET-OMATPES, relaxation in each (22 atoms): 43 s on 4 vCPUs (Intel Xeon)", "time_is_shared_with": ["PET-OMat", "MACE-MPA-0"]}], "the local density approximation": [{"method": "LDA", "program": "our DFT code", "notes": ["Its PAW files were made for PBE, and in tests two programs' LDA formation energies typically differed by 0.01 eV per atom, and by 0.02 in oxides."], "values": {"formation energy": -0.361}, "volume_above_measured_percent": -14.8, "magnetic_order": "none", "vCPU_hours": 1.1, "longest_run": "Our DFT code, LDA single point (16 atoms, 200 k-points, spin-polarised, light settings): 51 s on 4 vCPUs (Intel Xeon)"}], "GGAs": [{"method": "AM05", "program": "VASP 6.6.1", "values": {"formation energy": -0.459}, "volume_above_measured_percent": -12.2, "magnetic_order": "ferrimagnetic, undecided", "notes_on_the_results": {"notes": ["Its formation energy is from fcc Mn (space group Fm-3m, not its usual form) and Si (space group Fd-3m)."]}}, {"method": "BLYP", "program": "our DFT code", "values": {"formation energy": -0.13}, "volume_above_measured_percent": 4.0, "magnetic_order": "ferromagnetic", "vCPU_hours": 1.5, "longest_run": "Our DFT code, BLYP single point (16 atoms, 490 k-points, spin-polarised): 54 s on 4 vCPUs (Intel Xeon)"}, {"method": "PBE", "program": "VASP 6.6.1", "values": {"formation energy": -0.328}, "volume_above_measured_percent": -7.3, "magnetic_order": "ferrimagnetic, undecided"}, {"method": "PBE", "program": "our DFT code", "values": {"formation energy": -0.331}, "volume_above_measured_percent": -7.2, "magnetic_order": "antiferromagnetic", "vCPU_hours": 15, "longest_run": "Our DFT code, PBE single point, with its SCF unconverged (16 atoms, 216 k-points, spin-polarised, light settings): 9.6 min on 4 vCPUs (Intel Xeon)"}, {"method": "PBEsol", "program": "our DFT code", "values": {"formation energy": -0.369}, "volume_above_measured_percent": -11.3, "magnetic_order": "antiferromagnetic, undecided", "vCPU_hours": 9.0, "longest_run": "Our DFT code, PBEsol single point (32 atoms, 144 k-points, spin-polarised, light settings): 6.1 min on 16 vCPUs (Intel Xeon)"}, {"method": "PBEsol", "program": "VASP 6.6.1", "values": {"formation energy": -0.368}, "volume_above_measured_percent": -11.2, "magnetic_order": "antiferromagnetic, undecided"}, {"method": "revPBE", "program": "our DFT code", "values": {"formation energy": -0.339}, "volume_above_measured_percent": 1.3, "magnetic_order": "ferromagnetic", "vCPU_hours": 24, "longest_run": "Our DFT code, revPBE single point (32 atoms, 144 k-points, spin-polarised, light settings): 38 min on 32 vCPUs (Intel Xeon)"}, {"method": "RPBE", "program": "our DFT code", "values": {"formation energy": -0.347}, "volume_above_measured_percent": 2.2, "magnetic_order": "ferromagnetic", "vCPU_hours": 2.0, "longest_run": "Our DFT code, RPBE single point (16 atoms, 200 k-points, spin-polarised, light settings): 3.6 min on 16 vCPUs (AMD EPYC)"}], "GGAs with dispersion forces": [{"method": "BEEF-vdW", "program": "VASP 6.6.1", "values": {"formation energy": -0.376}, "volume_above_measured_percent": 0.3, "magnetic_order": "ferromagnetic"}, {"method": "optB86b-vdW", "program": "VASP 6.6.1", "values": {"formation energy": -0.343}, "volume_above_measured_percent": -9.0, "magnetic_order": "ferrimagnetic"}, {"method": "optB88-vdW", "program": "VASP 6.6.1", "values": {"formation energy": -0.267}, "volume_above_measured_percent": -7.2, "magnetic_order": "antiferromagnetic"}, {"method": "PBE+D3", "program": "our DFT code", "values": {"formation energy": -0.445}, "volume_above_measured_percent": -10.3, "magnetic_order": "antiferromagnetic, undecided", "vCPU_hours": 9.6, "longest_run": "Our DFT code, PBE+D3 single point (32 atoms, 144 k-points, spin-polarised, light settings): 9.3 min on 32 vCPUs (Intel Xeon)"}, {"method": "rev-vdW-DF2", "program": "VASP 6.6.1", "values": {"formation energy": -0.34}, "volume_above_measured_percent": -8.9, "magnetic_order": "ferrimagnetic"}, {"method": "revPBE+D3", "program": "our DFT code", "values": {"formation energy": -0.504}, "volume_above_measured_percent": -11.5, "magnetic_order": "antiferromagnetic, undecided", "vCPU_hours": 19, "longest_run": "Our DFT code, revPBE+D3 relaxation (16 atoms, 288 k-points, spin-polarised, 10 steps): 14 min on 16 vCPUs (AMD EPYC)"}, {"method": "rVV10", "program": "VASP 6.6.1", "values": {"formation energy": -0.285}, "volume_above_measured_percent": -6.8, "magnetic_order": "antiferromagnetic, undecided"}, {"method": "vdW-DF-cx", "program": "VASP 6.6.1", "values": {"formation energy": -0.379}, "volume_above_measured_percent": -10.0, "magnetic_order": "ferrimagnetic", "notes_on_the_results": {"notes": ["Its formation energy is from antiferromagnetic fcc Mn (space group Fm-3m, not its usual form) and Si (space group Fd-3m)."]}}, {"method": "vdW-DF2", "program": "VASP 6.6.1", "values": {"formation energy": -0.102}, "volume_above_measured_percent": 4.7, "magnetic_order": "ferromagnetic"}, {"method": "vdW-DF3-opt2", "program": "VASP 6.6.1", "values": {"formation energy": -0.346}, "volume_above_measured_percent": -9.3, "magnetic_order": "ferrimagnetic", "notes_on_the_results": {"notes": ["Its formation energy is from antiferromagnetic fcc Mn (space group Fm-3m, not its usual form) and Si (space group Fd-3m)."]}}, {"method": "BEEF-vdW, with its ensemble's spread", "program": "VASP 6.6.1", "relaxed_again_from": "r²SCAN", "magnetic_order_of_its_ground_state": "ferromagnetic", "uncertainty_of_the_calculation": {"formation energy": 0.19}, "values": {"formation energy": -0.376}}], "meta-GGAs": [{"method": "LAK", "program": "VASP 6.6.1", "values": {"formation energy": -0.242}, "volume_above_measured_percent": 6.5, "magnetic_order": "ferromagnetic"}, {"method": "MS2", "program": "VASP 6.6.1", "notes": ["In our tests on magnetic metals, MS2's runs in VASP on one structure settled in states up to 0.17 eV per atom apart."], "values": {"formation energy": -0.334}, "volume_above_measured_percent": -5.8, "magnetic_order": "ferrimagnetic, undecided", "notes_on_the_results": {"notes": ["Its formation energy is from antiferromagnetic distorted δ-Mn (space group I4/mmm, not its usual form) and Si (space group Fd-3m)."]}}, {"method": "OFR2", "program": "VASP 6.6.1", "notes": ["In our tests this functional took one or more elements, which it isn't run on, to energies that seem too low by over 0.1 eV per atom. A compound could do the same."], "values": {"formation energy": -0.344}, "volume_above_measured_percent": -3.4, "magnetic_order": "ferromagnetic"}, {"method": "r²SCAN", "program": "our DFT code", "values": {"formation energy": -0.378, "cohesive energy": 4.15}, "volume_above_measured_percent": 1.6, "magnetic_order": "ferromagnetic", "vCPU_hours": 3.3, "longest_run": "Our DFT code, r²SCAN single point, with its SCF unconverged (16 atoms, 200 k-points, spin-polarised, light settings): 5.4 min on 4 vCPUs (AMD EPYC)", "notes_on_the_results": {"notes": ["Its formation energy is from antiferromagnetic δ-Mn (space group Im-3m, lower in r²SCAN than its usual form) and Si (space group Fd-3m)."]}}, {"method": "r²SCAN", "program": "VASP 6.6.1", "values": {"formation energy": -0.372, "cohesive energy": 4.14}, "volume_above_measured_percent": 1.6, "magnetic_order": "ferromagnetic", "notes_on_the_results": {"notes": ["Its formation energy is from antiferromagnetic δ-Mn (space group Im-3m, lower in r²SCAN than its usual form) and Si (space group Fd-3m)."]}}, {"method": "r²SCAN", "program": "ABINIT 10.8.3", "values": {"formation energy": -0.372}, "volume_above_measured_percent": 1.7, "magnetic_order": "ferromagnetic", "notes_on_the_results": {"notes": ["Its formation energy is from antiferromagnetic δ-Mn (space group Im-3m, lower in r²SCAN than its usual form) and Si (space group Fd-3m)."]}}, {"method": "r²SCAN+D3", "program": "our DFT code", "values": {"formation energy": -0.422}, "volume_above_measured_percent": 0.1, "magnetic_order": "ferromagnetic", "vCPU_hours": 2.7, "longest_run": "Our DFT code, r²SCAN+D3 relaxation (32 atoms, 96 k-points, spin-polarised, 7 steps): 2.4 min on 16 vCPUs (Intel Xeon)"}, {"method": "r²SCAN+D4", "program": "our DFT code", "values": {"formation energy": -0.412}, "volume_above_measured_percent": 0.6, "magnetic_order": "ferromagnetic", "vCPU_hours": 2.8, "longest_run": "Our DFT code, r²SCAN+D4 single point, with its SCF unconverged (16 atoms, 200 k-points, spin-polarised, light settings): 5.2 min on 4 vCPUs (AMD EPYC)"}, {"method": "r²SCAN+rVV10", "program": "our DFT code", "values": {"formation energy": -0.403, "cohesive energy": 4.37}, "volume_above_measured_percent": 0.8, "magnetic_order": "ferromagnetic", "vCPU_hours": 2.8, "H100_GPU_hours": 0.0024, "longest_run": "Our DFT code, r²SCAN+rVV10 single point, with its SCF unconverged (16 atoms, 200 k-points, spin-polarised, light settings): 9.1 min on 4 vCPUs (Intel Xeon Platinum 8488C)", "notes_on_the_results": {"notes": ["Its formation energy is from antiferromagnetic δ-Mn (space group Im-3m, lower in r²SCAN+rVV10 than its usual form) and Si (space group Fd-3m)."]}}, {"method": "SCAN", "program": "VASP 6.6.1", "values": {"formation energy": -0.345}, "volume_above_measured_percent": 0.5, "magnetic_order": "ferromagnetic"}], "hybrid functionals": [{"method": "B3LYP", "program": "our DFT code", "values": {"formation energy": -0.062}, "volume_above_measured_percent": 9.5, "magnetic_order": "ferromagnetic", "vCPU_hours": 174, "longest_run": "Our DFT code, B3LYP relaxation (32 atoms, 32 k-points, spin-polarised, 12 steps): 2.9 h on 32 vCPUs (AMD EPYC)"}, {"method": "HSE06", "program": "our DFT code", "values": {"formation energy": -0.119}, "volume_above_measured_percent": 10.3, "magnetic_order": "ferromagnetic, undecided", "vCPU_hours": 74, "longest_run": "Our DFT code, HSE06 relaxation (32 atoms, 32 k-points, spin-polarised, 8 steps): 75 min on 32 vCPUs (AMD EPYC)"}, {"method": "HSEsol", "program": "our DFT code", "values": {"formation energy": -0.214}, "volume_above_measured_percent": 3.8, "magnetic_order": "ferromagnetic", "vCPU_hours": 59, "longest_run": "Our DFT code, HSEsol relaxation (32 atoms, 32 k-points, spin-polarised, 8 steps): 55 min on 32 vCPUs (AMD EPYC)"}, {"method": "PBE0", "program": "our DFT code", "values": {"formation energy": -0.126}, "volume_above_measured_percent": 7.4, "magnetic_order": "ferromagnetic, undecided", "vCPU_hours": 272, "longest_run": "Our DFT code, PBE0 relaxation (32 atoms, 32 k-points, spin-polarised, 10 steps): 6.3 h on 32 vCPUs (Intel Xeon)"}, {"method": "r²SCAN0", "program": "our DFT code", "values": {"formation energy": -0.053}, "volume_above_measured_percent": 21.0, "magnetic_order": "antiferromagnetic", "vCPU_hours": 284, "longest_run": "Our DFT code, r²SCAN0 relaxation (32 atoms, 32 k-points, spin-polarised, 19 steps): 6.7 h on 32 vCPUs (Intel Xeon)", "notes_on_the_results": {"notes": ["Its relaxed structure has space group P-1."]}}, {"method": "r²SCANh", "program": "our DFT code", "values": {"formation energy": -0.235}, "volume_above_measured_percent": 4.6, "magnetic_order": "ferromagnetic", "vCPU_hours": 101, "longest_run": "Our DFT code, r²SCANh relaxation (32 atoms, 32 k-points, spin-polarised, 10 steps): 2.2 h on 32 vCPUs (Intel Xeon)"}], "the RPA": [{"method": "RPA", "program": "VASP 6.6.1", "structure_from": "r²SCAN", "magnetic_order_of_its_ground_state": "ferromagnetic", "qualified_as": {"formation energy": "from α-Mn"}, "uncertainty_of_the_calculation": {"formation energy": 0.05, "cohesive energy": 0.09}, "notes": ["In our two tests on magnetic alloys the RPA was no surer than r²SCAN.", "The RPA's orbitals, r²SCAN's and not PBEsol's, were chosen here partly because they matched measured energies and volumes slightly better, in tests that may have included this crystal."], "values": {"formation energy": -0.32, "cohesive energy": 3.52}}]}, "without_a_value": [{"methods": ["PBE+U in our DFT code"], "why": "Our set-up doesn't run it: PBE+U's Hubbard U and elements' energies were fitted to oxides, and don't hold in an alloy."}, {"methods": ["r²SCAN-L in VASP"], "why": "Our set-up doesn't run it."}, {"methods": ["AFQMC on cohesion, on r²SCAN in our DFT code"], "why": "Our set-up doesn't run it: As it's set up here, AFQMC walks closed shells at one k-point, so it takes only an insulator without moments, and this crystal isn't one."}, {"methods": ["diffusion Monte Carlo on cohesion, on r²SCAN in our DFT code"], "why": "Our set-up doesn't run it: As it's set up here, diffusion Monte Carlo takes only an insulator without moments, and this crystal isn't one."}], "notes_on_the_results": {"notes_on_several_methods": [{"methods": ["BLYP", "PBE", "PBEsol", "revPBE", "RPBE", "BEEF-vdW"], "note": "Its formation energy is from α-Mn (space group I-43m, taken as ferrimagnetic, unlike the real metal) and Si (space group Fd-3m)."}, {"methods": ["optB86b-vdW", "optB88-vdW", "PBE+D3", "rev-vdW-DF2", "revPBE+D3", "rVV10", "vdW-DF2", "OFR2", "revTPSS"], "note": "Its formation energy is from antiferromagnetic γ-Mn (space group I4/mmm, not its usual form) and Si (space group Fd-3m)."}, {"methods": ["LAK", "r²SCAN+D3", "r²SCAN+D4", "SCAN", "B3LYP", "HSE06", "HSEsol", "PBE0", "r²SCAN0", "r²SCANh"], "note": "Its formation energy is from antiferromagnetic δ-Mn (space group Im-3m, not its usual form) and Si (space group Fd-3m)."}]}}